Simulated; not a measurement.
{"formula": "Sr2Ni2Si", "space_group": "R-3m", "property": "band gap", "method": {"name": "HSE06, without phonons or spin–orbit coupling", "program": "dft", "known_error": "In our tests HSE06 closed several narrow gaps, of up to 0.3 eV, and an optical one of 0.75 eV. A zero can also be false where the real crystal has a lower symmetry."}, "structure": {"cell": {"a": 4.014, "c": 27.019}, "sites": [["Sr", "6c", 0, 0, 0.426], ["Ni", "6c", 0, 0, 0.3184], ["Si", "3a", 0, 0, 0]], "relaxed_in": "r²SCAN+rVV10", "starting_structure": "a calculated one from the Alexandria database"}, "values": {"band_gap_eV": 0.0}, "ground_state": {"method": "r²SCAN+rVV10", "program": "dft", "energy_above_hull_meV_per_atom": 27, "band_gap_eV": 0.0, "magnetic_order": "none"}, "run_times": {"this_property": ["HSE06 single point with band energies (5 atoms, 121 k-points, bands at 9 k-points): 73 s on 16 vCPUs (AMD EPYC)."]}}